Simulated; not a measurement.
{"formula": "(H5O2)2(SO4)", "space_group": "P-42_1c", "property": "electric field gradients and quadrupole couplings", "method": {"name": "r²SCAN+rVV10", "program": "dft", "known_error": "In our tests on 74 crystals, 83 quadrupole couplings of various elements lay typically 10% from the measured ones, and within 25% four times in five, though small ones can be far off."}, "notes": ["The gradients are for atoms at rest. Vzz is the tensor's principal value of largest size. A coupling is the size of eQVzz/h, for the isotope's tabulated quadrupole moment Q (Stone, IAEA, INDC(NDS)-0833, 2021). A site's number counts its element's sites in the structure's order.", "Our tests had no ²H. Where water or a CH₃, NH₃ or NH₄ group turns, a measured coupling is an average, and can be far smaller.", "The remaining notes are on the crystal's structure and ground state.", "In a crystal of molecules, the gap in r²SCAN+rVV10 was typically 35 to 45% narrower than by G₀W₀ in our tests."], "caution": "Some of these results are doubtful; see the notes after them.", "structure": {"cell": {"a": 7.388, "c": 6.152}, "sites": [["H", "4d", 0, 0.5, 0.0713], ["H", "8e", 0.0015, 0.7327, 0.6728], ["H", "8e", 0.1497, 0.6897, 0.095], ["S", "2a", 0, 0, 0], ["O", "8e", 0.0578, 0.6522, 0.563], ["O", "8e", 0.0909, 0.1382, 0.8638]], "relaxed_in": "r²SCAN+rVV10", "starting_structure": "a measured one, of the deuterated compound, from the Crystallography Open Database"}, "values": {"sites": {"H1": {"Vzz_1e21_V_per_m2": 0.3, "asymmetry": 0.99, "isotope": "2H", "quadrupole_coupling_size_MHz": 0.021, "highest_NQR_line_MHz": 0.021}, "H2": {"Vzz_1e21_V_per_m2": 2.98, "asymmetry": 0.14, "isotope": "2H", "quadrupole_coupling_size_MHz": 0.206, "highest_NQR_line_MHz": 0.161}, "H3": {"Vzz_1e21_V_per_m2": 2.87, "asymmetry": 0.15, "isotope": "2H", "quadrupole_coupling_size_MHz": 0.198, "highest_NQR_line_MHz": 0.156}, "S": {"Vzz_1e21_V_per_m2": 0.114, "asymmetry": 0.0, "isotope": "33S", "quadrupole_coupling_size_MHz": 0.192, "highest_NQR_line_MHz": 0.096}, "O1": {"Vzz_1e21_V_per_m2": -12.1, "asymmetry": 0.55, "Vzz_axis": "at 77° to the line to its nearest atom, an H", "isotope": "17O", "quadrupole_coupling_size_MHz": 7.5, "highest_NQR_line_MHz": 2.14}, "O2": {"Vzz_1e21_V_per_m2": 13.5, "asymmetry": 0.2, "Vzz_axis": "towards a neighbouring S", "isotope": "17O", "quadrupole_coupling_size_MHz": 8.36, "highest_NQR_line_MHz": 2.49}}}, "ground_state": {"method": "r²SCAN+rVV10", "program": "dft", "energy_above_hull_meV_per_atom": 0, "magnetic_order": "none"}, "notes_on_the_results": {"notes": ["By Löwdin's projections, O1's p orbital along the axis of Vzz holds 1.91 electrons, and the two across it 1.55 each on average; O2's p orbital along the axis of Vzz holds 1.44 electrons, and the two across it 1.79 each on average. These counts move charge from anions to cations, so they compare only between sites with like neighbours, and to about 0.03 electron. In our tests such counts followed large changes of a gradient, but not always those of about 10%.", "Where the asymmetry is near 1, Vzz's sign and axis say little.", "The remaining notes are on the crystal's structure and ground state.", "Its volume ends 6% smaller than in the measured structure from which it began. The calculation leaves out thermal and zero-point expansion."]}, "run_times": {"this_property": ["r²SCAN+rVV10 single point with electric field gradients (38 atoms, 108 k-points): 9 s on 16 vCPUs (AMD EPYC).", "r²SCAN+rVV10 single point (38 atoms, 108 k-points): 14 s on 16 vCPUs (AMD EPYC).", "Together these used 6.1 vCPU-minutes."]}}